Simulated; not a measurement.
{"formula": "C11H14ClNO3S", "space_group": "P-1", "property": "relaxed structure and formation energy", "method": {"name": "r²SCAN+rVV10", "program": "dft", "known_error": "On molecular and organic crystals with hydrogen in our tests, none with a Hubbard U, it put 14 formation energies 0.1 eV per atom below their measured enthalpies, and made volumes 5% too small, on average. Its competing phases and elements may have used any of our builds. Put on one zero, their energies agreed within 0.13 meV per atom in nine of ten, but about one magnetic run in fifty ended in another state."}, "notes": ["The hull is built from a list of measured and predicted phases of these elements, in the same method. Most of those were relaxed by a learned potential and then loosely by DFT, which in a few left the potential's cell as it was.", "The formation energy leaves out zero-point energy, which matters with so much hydrogen, and in our tests those of compounds rich in N–H bonds lay 0.06 to 0.19 eV per atom below their measured enthalpies.", "The cohesive energy is relative to free atoms, and not to free molecules.", "An organic compound can lie far above the hull and still keep, since its bonds change only over high barriers.", "The groups are judged by their atoms' distances, and leave out bonds to metals.", "A label such as C1 counts that element's sites, in the structure's order.", "The formation energy is relative to graphite, H₂ molecules, O₂ molecules, N₂ molecules, orthorhombic S₈ and Cl₂ molecules.", "Our list of phases has no other structure of this formula, so none was compared.", "In a crystal of molecules, the gap in r²SCAN+rVV10 was typically 35 to 45% narrower than by G₀W₀ in our tests."], "structure": {"cell": {"a": 5.782, "b": 10.613, "c": 10.796, "alpha": 67.03, "beta": 80.3, "gamma": 87.93}, "sites": [["C", "2i", 0.0073, 0.0891, 0.2903], ["C", "2i", 0.0073, 0.7059, 0.6668], ["C", "2i", 0.0983, 0.788, 0.7212], ["C", "2i", 0.1397, 0.6793, 0.0947], ["C", "2i", 0.1891, 0.2525, 0.3959], ["C", "2i", 0.2049, 0.0471, 0.352], ["C", "2i", 0.2973, 0.131, 0.4043], ["C", "2i", 0.3924, 0.6858, 0.1196], ["C", "2i", 0.438, 0.2828, 0.0139], ["C", "2i", 0.4189, 0.7964, 0.1749], ["C", "2i", 0.4442, 0.5459, 0.2226], ["H", "2i", 0.0098, 0.66, 0.1865], ["H", "2i", 0.0924, 0.6114, 0.6734], ["H", "2i", 0.1039, 0.778, 0.0179], ["H", "2i", 0.1181, 0.6001, 0.056], ["H", "2i", 0.1884, 0.5722, 0.3743], ["H", "2i", 0.2504, 0.7561, 0.7708], ["H", "2i", 0.2842, 0.9509, 0.3594], ["H", "2i", 0.2565, 0.2799, 0.9996], ["H", "2i", 0.2921, 0.782, 0.2668], ["H", "2i", 0.3903, 0.8964, 0.0974], ["H", "2i", 0.4527, 0.1036, 0.4515], ["H", "2i", 0.4052, 0.203, 0.8009], ["H", "2i", 0.4767, 0.1826, 0.0872], ["H", "2i", 0.4558, 0.3589, 0.0567], ["O", "2i", 0.1181, 0.3619, 0.5787], ["O", "2i", 0.4184, 0.5332, 0.8036], ["O", "2i", 0.5234, 0.3068, 0.5028], ["N", "2i", 0.3137, 0.5103, 0.3526], ["S", "2i", 0.2966, 0.3532, 0.4715], ["Cl", "2i", 0.1145, 0.0153, 0.7733]], "relaxed_in": "r²SCAN+rVV10", "before_relaxation": {"source": "a measured one from the Crystallography Open Database", "space_group": "P-1", "cell": {"a": 6.034, "b": 10.695, "c": 11.134, "alpha": 67.13, "beta": 79.76, "gamma": 88.46}, "sites": [["C", "2i", 0.0094, 0.0926, 0.2925], ["C", "2i", 0.0129, 0.7108, 0.6559], ["C", "2i", 0.098, 0.7899, 0.7113], ["C", "2i", 0.1684, 0.6784, 0.0988], ["C", "2i", 0.1781, 0.2521, 0.3993], ["C", "2i", 0.1992, 0.0548, 0.3478], ["C", "2i", 0.2863, 0.135, 0.4014], ["C", "2i", 0.4052, 0.6803, 0.1267], ["C", "2i", 0.4249, 0.2932, 0.0003], ["C", "2i", 0.4342, 0.7896, 0.179], ["C", "2i", 0.4417, 0.5409, 0.2296], ["H", "2i", 0.061, 0.6595, 0.1791], ["H", "2i", 0.0841, 0.6326, 0.6558], ["H", "2i", 0.1417, 0.7652, 0.0339], ["H", "2i", 0.1526, 0.6092, 0.0656], ["H", "2i", 0.209, 0.555, 0.37], ["H", "2i", 0.2249, 0.765, 0.7504], ["H", "2i", 0.2685, 0.9756, 0.3491], ["H", "2i", 0.2748, 0.2957, 0.9821], ["H", "2i", 0.327, 0.7718, 0.2592], ["H", "2i", 0.4097, 0.8768, 0.1139], ["H", "2i", 0.4155, 0.1111, 0.4385], ["H", "2i", 0.4158, 0.2108, 0.8032], ["H", "2i", 0.4465, 0.2055, 0.0654], ["H", "2i", 0.4462, 0.3618, 0.0333], ["O", "2i", 0.1115, 0.3632, 0.5738], ["O", "2i", 0.4307, 0.5397, 0.7926], ["O", "2i", 0.4973, 0.3076, 0.5019], ["N", "2i", 0.3079, 0.5075, 0.3539], ["S", "2i", 0.2835, 0.3533, 0.4712], ["Cl", "2i", 0.1025, 0.0075, 0.7751]]}}, "values": {"formation_energy_eV_per_atom": -0.269, "energy_above_hull_meV_per_atom": 219, "cohesive_energy_eV_per_atom": 4.63, "band_gap_eV": 4.0, "gap_is_direct": true, "least_direct_gap_eV": 4.0, "density_g_per_cm3": 1.52, "volume_Å3_per_atom": 9.69, "magnetic_order": "none", "covalent_groups_of_non_metals_per_formula_unit": {"C11H14ClNO3S": 1}, "dimensions_of_bonding": 0, "is_polar": false, "nearest_neighbours_Å": {"H–N": 1.02, "C–H": 1.08, "C–O": 1.22, "C–C": 1.39, "O–S": 1.43, "C–Cl": 1.73}, "neighbours": {"C1": "2 C at 1.39 Å (122° apart) and 1 Cl at 1.73 Å", "C2, C3, C6 and C7": "1 H at 1.08 Å and 2 C at 1.39 Å (C–C–C 118 to 120°)", "C4, C9 and C10": "3 H at 1.09 Å and 1 C at 1.52 to 1.54 Å", "C5": "2 C at 1.39 Å (122° apart) and 1 S at 1.76 Å", "C8": "4 C (2 at 1.52, 1 at 1.53 and 1 at 1.54 Å)", "C11": "1 O at 1.22 Å, 1 N at 1.39 Å and 1 C at 1.52 Å", "H1, H2, H3, H4, H6, H7, H8, H9, H10, H11, H12, H13 and H14": "1 C at 1.08 to 1.09 Å", "H5": "1 N at 1.02 Å, facing 1 O at 1.94 Å (N–H···O 160°)", "O1 and O3": "1 S at 1.43 to 1.44 Å", "O2": "1 C at 1.22 Å", "N": "1 H at 1.02 Å, 1 C at 1.39 Å and 1 S at 1.65 Å (C–N–S 123°)", "S": "2 O at 1.43 and 1.44 Å (119° apart), 1 N at 1.65 Å and 1 C at 1.76 Å", "Cl": "1 C at 1.73 Å"}, "lowest_mixture_of_other_formulas": [{"formula": "C", "share_of_atoms": 0.323}, {"formula": "H2O", "space_group": "R-3", "share_of_atoms": 0.29, "formation_energy_eV_per_atom": -1.067, "structure_is_from": "the Materials Project"}, {"formula": "NH4Cl", "space_group": "P-43m", "share_of_atoms": 0.194, "formation_energy_eV_per_atom": -0.706, "structure_is_from": "the Materials Project"}, {"formula": "CH4", "space_group": "I-43m", "share_of_atoms": 0.161, "formation_energy_eV_per_atom": -0.258, "structure_is_from": "the Materials Project"}, {"formula": "S", "share_of_atoms": 0.032}], "energy_above_that_mixture_meV_per_atom": 219}, "measured": ["Measured at 299 K: a = 6.034 Å, b = 10.695 Å, c = 11.134 Å, α = 67.13°, β = 79.76° and γ = 88.46° (Gowda et al., Acta Crystallographica E, 2008; COD 2218744). The relaxed volume is 7.7% smaller. In the measured cell, the relaxed fractional coordinates put every atom but H within 0.19 Å of its measured place, and every H within 0.35 Å. A measured place of H is often rough, above all where it was found with X-rays, which hardly see H and put it too near the atom that it is bonded to."], "notes_on_the_results": {"notes": ["DFT reaches this structure both by itself and after a learned potential has taken the relaxation's first steps. No distortion of lower symmetry was looked for, except any that an order of spins or orbitals brings, so the crystal may be unstable against one.", "Its volume ends 8% smaller than in the measured structure from which it began. The calculation leaves out thermal and zero-point expansion.", "The strongest bonds, judged by their lengths, form separate C₁₁H₁₄O₃NSCl groups, and the shortest contact between those is H–O at 1.94 Å. Between atoms other than H it is O–N at 2.92 Å.", "No moments survive from a start with parallel spins.", "The band gap is direct, at the zone-boundary point k = (0.5, 0, 0.5). Here k is in the reciprocal axes of the conventional cell."]}, "run_times": {"relaxation_and_ground_state": ["The learned potential PET-MAD, first guess at the structure, which DFT may not use (62 atoms): 44 s on 4 vCPUs (AMD EPYC).", "r²SCAN+rVV10 single point, 2 runs (62 atoms, 16 k-points, spin-polarised): 14 to 17 s each on 16 vCPUs (AMD EPYC).", "r²SCAN+rVV10 relaxation, 5 runs (62 atoms): from 12 s (16 k-points, 2 steps) to 41 s (16 k-points, 14 steps) on 16 vCPUs (AMD EPYC), summing to 1.9 min.", "r²SCAN+rVV10 single point with band energies, 2 runs (62 atoms, 16 k-points): 11 s (bands at 7 k-points) and 20 s (bands at 53 k-points) on 16 vCPUs (AMD EPYC).", "Together these used 51 vCPU-minutes."]}}